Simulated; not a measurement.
{"formula": "La5AgSn3", "space_group": "P6_3/mcm", "property": "magnetic moments under pressure", "method": {"name": "r²SCAN, from cells of slightly less and more volume with the shape and atoms relaxed, at 0 K", "program": "dft", "known_error": "In our tests of r²SCAN on three strongly magnetic metals, the net moment's fall with pressure was within 12% of the measured one in two of them, but three times too small in YFe₂, and in 29 crystals whose d ln m/d ln V was 1 or more, another meta-GGA found no magnetic order in half, and typically differed by a factor of two in the rest."}, "notes": ["The values leave out spin–orbit coupling.", "The remaining notes are on the crystal's structure and ground state.", "r²SCAN can give a metal moments that are too large, or that the real one lacks, and can choose the wrong order."], "values": {"log_moment_slope_with_log_volume": 0.14, "hydrostatic_bulk_modulus_GPa": 51.3}, "structure": {"cell": {"a": 9.776, "c": 6.929}, "sites": [["La", "4d", "1/3", "2/3", 0], ["La", "6g", 0.2758, 0, 0.25], ["Ag", "2b", 0, 0, 0], ["Sn", "6g", 0.623, 0, 0.25]], "relaxed_in": "r²SCAN", "starting_structure": "a guess, made by putting other elements into another crystal's structure, and relaxing or resizing it with learned potentials"}, "ground_state": {"method": "r²SCAN", "program": "dft", "energy_above_hull_meV_per_atom": 17, "magnetic_order": "ferromagnetic"}, "notes_on_the_results": {"notes": ["With 2% less and more volume (steps of 0.02 in ln V), and the shape and atoms relaxed, in the same magnetic order, the pressure changes by +1.07 and −0.98 GPa, which is a bulk modulus of 51.3 GPa. Each 1% of volume changes a by 0.25% and c by 0.51%.", "The integral of the spin density's size, which is 0.28 μB per atom, changes by −0.33% when squeezed and by +0.24% when stretched, so d ln m/d ln V is 0.14. The net moment changes by +0.005 and −0.007 μB per formula unit."]}, "run_times": {"this_property": ["r²SCAN relaxation in a fixed cell, 7 runs (18 atoms, 175 k-points, spin-polarised): from 23 s (1 step) to 2.1 min (3 steps) on 16 vCPUs, summing to 7.5 min."]}}